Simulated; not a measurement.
{"formula": "TiI2Cl", "space_group": "Cmcm", "property": "magnetic ground state among collinear orders", "method": {"name": "r²SCAN+U+rVV10 (U = 1.4 eV on Ti)", "program": "dft", "known_error": "On oxides and halides with a U in our tests, it told rightly whether a magnet has a net moment or is an antiferromagnet in 158 of 184, missed measured ordered moments by 0.3 μB on average, and gave an order to 10 of 11 that really have none. Its competing phases and elements may have used any of our builds. Put on one zero, their energies agreed within 0.13 meV per atom in nine of ten, but about one magnetic run in fifty ended in another state."}, "notes": ["The moments are spins alone, and a site's is that within a sphere whose radius is about 0.4 of its atom's shortest bond.", "The values with spin–orbit coupling rest on a further run, with no atom moved and the spins started along c. All the others leave it out.", "In our tests on five chlorides and bromides, the gap in r²SCAN with a U was up to 1.5 eV too narrow.", "A U can give moments to a compound with one d electron that really has none, as it does the metal SrVO₃, and VO₂, whose ions really pair."], "caution": "Some of these results are doubtful; see the notes after them.", "structure": {"cell": {"a": 12.828, "b": 6.533, "c": 6.354}, "sites": [["Ti", "4a", 0, 0, 0], ["I", "8g", 0.152, 0.1939, 0.25], ["Cl", "4c", 0, 0.7193, 0.25]], "relaxed_in": "r²SCAN+U+rVV10 (U = 1.4 eV on Ti)", "starting_structure": "a calculated one from the Open Quantum Materials Database"}, "values": {"magnetic_order": "antiferromagnetic", "kind_of_order_is_decided_in_this_method": true, "net_moment_μB_per_formula_unit": 0.0, "site_moments_μB": {"Ti": [0.79, -0.79]}, "with_spin_orbit": {"sizes_of_spin_moments_μB": {"Ti": 0.79}}, "without_it_on_the_same_k_points": {"sizes_of_spin_moments_μB": {"Ti": 0.79}}, "list_of_orders": [{"order": "the ground state's order (spins opposed in all of the Ti–Ti pairs at 3.25 Å, none at 6.53 Å and all at 7.13 Å)", "energy_meV_per_magnetic_atom": -46}, {"order": "spins opposed in all of the Ti–Ti pairs at 3.25 Å, half at 6.53 Å and 3/4 at 7.13 Å", "energy_meV_per_magnetic_atom": -45}, {"order": "spins opposed in all of the Ti–Ti pairs at 3.25 Å, all at 6.53 Å and half at 7.13 Å", "energy_meV_per_magnetic_atom": -45}, {"order": "spins opposed in all of the Ti–Ti pairs at 3.25 Å, none at 6.53 Å and half at 7.13 Å", "energy_meV_per_magnetic_atom": -45}, {"order": "parallel spins", "energy_meV_per_magnetic_atom": 0}]}, "ground_state": {"method": "r²SCAN+U+rVV10", "program": "dft", "energy_above_hull_meV_per_atom": 21}, "notes_on_the_results": {"notes": ["By their coarse meshes of k-points, the list's energies can be several meV off.", "Spins are opposed in all of the Ti–Ti pairs at 3.18 Å. The spins form alternating (101) layers, 2.8 Å apart.", "This is the lowest state found from 18 collinear starts. The list's distances and energies, per Ti, are from rougher runs with fewer k-points, on the structure relaxed from parallel spins. With the two compared states relaxed and with the full k-points, this state lies 57 meV per Ti below parallel spins. The list leaves out further states, from −45 up.", "The electrons with a U may settle in several states, and this is the lowest that a search found in this cell."]}}